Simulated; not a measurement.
{"formula": "Tb3ReO7", "space_group": "Amm2", "property": "magnetic ordering temperature, exchange couplings and magnons", "method": {"name": "r²SCAN linear response, with a classical Monte Carlo", "program": "Our DFT code and UppASD 6.0.2"}, "notes": ["These values belong to the calculated collinear order, which may well not be the real one, and another order would have others.", "The spins are turned slightly, with all the electrons free to relax, and the energy is mapped on E = −Σ J e·e over pairs of unit vectors, so a positive J favours parallel spins.", "The model leaves out anisotropy, which can hold a collinear order against a small gain.", "The Curie–Weiss temperature is much rougher than an ordering temperature, and can have the wrong sign where couplings compete.", "A coupling's neighbours are the number of such pairs that an atom of its first site has, on average.", "With the same couplings, quantum spins S would have mean-field and Curie–Weiss temperatures (S + 1)/S times as large as these classical ones.", "An element's sites are numbered as they come in the structure.", "The values leave out spin–orbit coupling.", "The remaining notes are on the crystal's structure and ground state.", "Tb is calculated as trivalent, with its 4f electrons held in the core, so their moment and levels are left out. Its PAW file is pslibrary's, regenerated with an added f projector that was set by agreement with VASP.", "Tb's filled 4f level can really lie above the anions' bands, and narrow the gap greatly.", "r²SCAN can choose the wrong magnetic order, or give one to a crystal that really has none."], "caution": "Some of these results are doubtful; see the notes after them.", "structure": {"cell": {"a": 7.385, "b": 10.467, "c": 7.446}, "sites": [["Tb", "4c", 0.247, 0, 0], ["Tb", "4d", 0, 0.222, 0.3356], ["Tb", "4e", 0.5, 0.2264, 0.749], ["Re", "4c", 0.2517, 0, 0.5435], ["O", "2a", 0, 0, 0.4537], ["O", "2b", 0.5, 0, 0.6489], ["O", "4d", 0, 0.1349, 0.0639], ["O", "4e", 0.5, 0.1323, 0.0239], ["O", "8f", 0.2119, 0.1259, 0.7421], ["O", "8f", 0.2925, 0.135, 0.3796]], "relaxed_in": "r²SCAN", "starting_structure": "a measured one from the Crystallography Open Database"}, "values": {"neel_temperature_without_4f_moments_K": null, "mean_field_temperature_without_4f_moments_K": null, "curie_weiss_temperature_without_4f_moments_K": -215, "model_keeps_the_order": false, "magnon_bandwidth_meV": null, "mean_spins_with_what_they_induce_μB": {"Re": 1.87}, "chief_couplings": [{"pair": "Re–Re", "distance_Å": 3.67, "neighbours": 1, "spins": "parallel", "J_meV": -16.0}, {"pair": "Re–Re", "distance_Å": 3.72, "neighbours": 1, "spins": "opposed", "J_meV": -45.0}, {"pair": "Re–Re", "distance_Å": 6.42, "neighbours": 4, "spins": "half opposed", "J_meV": 0.36}, {"pair": "Re–Re", "distance_Å": 7.39, "neighbours": 2, "spins": "opposed", "J_meV": 1.6}, {"pair": "Re–Re", "distance_Å": 7.39, "neighbours": 4, "spins": "half opposed", "J_meV": 0.2}]}, "ground_state": {"method": "r²SCAN", "program": "our DFT code", "energy_above_hull_meV_per_atom": 32, "magnetic_order_without_4f_moments": "antiferromagnetic", "kind_of_order_is_decided_in_this_method": null}, "notes_on_the_results": {"notes": ["The state that began with all its spins parallel lies 131 meV per spin above this order in r²SCAN, which is far more than in the model. So its spins don't follow the model, and none of these values can be relied on.", "In this calculation it is an insulator, with a gap of 0.49 eV. That is judged on a k-mesh, between whose points so narrow a gap may close. The moment on O2 (0.14 μB) counts as induced, and not as a spin. Induced moments are by Hirshfeld's partitioning. The 4f spins of Tb are left out, since those electrons are held in the core. So these results are for the other spins alone. In the real crystal the 4f spins couple to those, which can change the order, its temperature and its magnons, most where the other spins' own couplings are weak.", "All of one atom's couplings add up to: Re +25.8 meV. In such a sum each counts as positive where it favours this order. The model fades them out between 7 and 14 Å, and each sum is of the faded ones, though the chief couplings are given whole. In the model, parallel spins lie 41 meV per spin above this order, with the structure held.", "Cooled in UppASD, the model ends in a spiral or canted state, 19 meV per spin below this order. That gain is 60.1% of the cooled state's energy. In that state the Re–Re pairs at 3.67 Å that are parallel in this order have a mean cosine of −1.00, and the Re–Re pairs at 7.39 Å that are opposed in this order have a mean cosine of +0.03.", "In a classical Monte Carlo (UppASD) the cooled state orders at 23 K, against 250 K in mean field. Since that state isn't the collinear order that was calculated, neither of its temperatures is given as a value. Couplings from small turns may not hold so far from the calculated order, so they suggest only that turning some spins would lower it. Its couplings of over a twentieth of the strongest join the spins only into chains. The Monte Carlo's figure then rests on what little holds the order together, and on the shape of the sample that was simulated, so it isn't given as a value. Whether and where the real crystal orders would also depend on quantum fluctuations and on the anisotropy, which is left out.", "The response is on a k-mesh of 75 points, with a smearing of 0.05 eV.", "The remaining notes are on the crystal's structure and ground state.", "Whether the kind of order is decided isn't given, since it didn't pass our checks.", "The crystal's relaxation began in space group Cmcm with 22 atoms in the primitive cell, and didn't keep that symmetry.", "Against the structure on which the magnetic orders were first compared, the lowest one's relaxation strains the crystal by up to 2.5% and shifts atoms by up to 0.34 Å.", "Without a U, the gap in r²SCAN of a compound with moments on an open d shell can be several times too narrow.", "The ground state leaves out spin–orbit coupling, which is strong on Re, and can change or remove the moments, and with them the order and any gap."]}, "run_times": {"this_property": ["Our DFT code, r²SCAN single point (44 atoms, 36 k-points, spin-polarised, light settings): 37 s on 16 vCPUs (AMD EPYC).", "Our DFT code, r²SCAN single point with exchange couplings (44 atoms, 75 k-points, spin-polarised): 5.5 min on 16 vCPUs (Intel Xeon).", "UppASD, classical Heisenberg Monte Carlo temperature scan with the model's ground state (4 spins and 164 couplings per cell, supercells of some thousands of spins): 19 min on 2 vCPUs (AMD EPYC).", "Together these used 2.3 vCPU-hours."]}}